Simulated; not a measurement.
{"material": "amorphous Hf₅₀Y₂₈Ti₁₄Zr₈ oxide", "family": "amorphous high-κ oxides", "design": {"base": "Hf", "second": "Ti", "second_percent": 14, "third": "Zr", "third_percent": 8, "fourth": "Y", "fourth_percent": 28, "nitrogen": 0}, "nominal_atomic_percent": {"Hf": 17.48, "O": 65.03, "Ti": 4.9, "Y": 9.79, "Zr": 2.8}, "method": "One cell of this glass, which learned potentials quenched from the melt and DFT then relaxed. One cell's values scatter about the glass's. Springs kept the hot anions from pairing. So fast a quench leaves more disorder than a real glass has, and the composition may really crystallise or unmix. VASP then calculated the cells in r²SCAN+rVV10 at one k-point, without spin. A cell counts as relaxed if no force is over 0.15 eV/Å. A learned potential proposes how the ions follow a strain or a field, and directions in which it slides are pinned. That can leave one cell's modulus a fifth too high. The moduli are Voigt's averages, an upper bound. Neighbours are counted within 1.32 times the cation's usual distance to its three nearest anions, and their means are over the cations. The mean bond length averages each kind of bond's median. The formation energy is from the elements' crystals and molecules, whose runs had their own cutoff and k-meshes, with no correction. The electrons' responses are plain r²SCAN's. The spectrum is of independent electrons on a finer mesh, with the empty bands raised by HSE06's shift. Tauc's line is fitted where α is 30,000 to 200,000 per cm, and no gap is given where it ends well below the cells' lowest transitions. The index is at 633 nm, from ε∞ in a finite field, with that spectrum's dispersion.", "check_against_measurements": {"summary": "Against measurements on dense films and bulk glasses of oxides and oxynitrides, this method's mean error, and its root-mean-square error in a change, were: density 1% low and 5% (45 cases); Young's modulus 18% low and 21% (29 cases); index 1% high and 3% (34 cases); dielectric constant κ 3% low and 37% (76 cases); Tauc gap 13% low and 23% (31 cases, and 1 with no value). Over amorphous materials of all sorts, they were 1% high and 2% for 50 bond lengths, and 1% high and 13% for 53 coordination numbers. No formation energy or thermal conductivity was compared.", "properties": {"density": {"bar": "met", "least_change_taken_as_resolved": "12%"}, "Young's modulus": {"bar": "missed, with an error in a change of 21% (23% among films), against a bar of 11% and 64% for predicting no change", "least_change_taken_as_resolved": "26%"}, "refractive index": {"bar": "missed, with an error in a change of 4.1% among films, against a bar of 3.5% and 19% for predicting no change", "least_change_taken_as_resolved": "7%"}, "dielectric constant κ": {"bar": "missed, with an error in a change of 37% (45% among films), against a bar of 15% and 90% for predicting no change", "least_change_taken_as_resolved": "57%"}, "Tauc gap": {"bar": "missed, with an error in a change of 23%, against a bar of 9% and 39% for predicting no change", "least_change_taken_as_resolved": "26%"}, "mean bond length": {"bar": "missed, with an error in a change of 2.7% among films, against a bar of 2% and 22% for predicting no change", "least_change_taken_as_resolved": "4%"}, "mean coordination number": {"bar": "missed, with an error in a change of 13% (15% among films), against a bar of 10% and 69% for predicting no change", "least_change_taken_as_resolved": "17%"}}}, "atoms_in_the_cell": {"Hf": 18, "O": 67, "Ti": 5, "Y": 10, "Zr": 3}, "density_g_per_cm3": 7.405, "youngs_modulus_gpa": 149.103, "mean_coordination": 6.5, "mean_bond_length_angstrom": 2.162, "formation_energy_ev_per_atom": -3.731, "static_dielectric_constant": 20.324, "refractive_index": 2.12, "tauc_gap_ev": 4.625, "bulk_modulus_gpa": 136.36, "shear_modulus_gpa": 56.574, "electronic_dielectric_constant": 4.35, "hse06_gap_between_levels_at_gamma_ev": 4.7, "failures": [], "structure_from_the_learned_potential": {"cubic_cell_side_angstrom": 10.86, "positions_angstrom": {"Hf": [[4.738, 5.936, 5.724], [5.788, 5.863, 10.801], [9.9, 8.258, 7.419], [9.866, 5.008, 2.316], [5.331, 7.609, 2.893], [10.291, 2.454, 10.805], [3.716, 7.077, 8.566], [0.28, 7.997, 4.326], [1.358, 2.242, 7.79], [0.56, 10.358, 2.234], [3.801, 2.73, 5.191], [7.912, 9.193, 1.829], [8.225, 9.674, 4.893], [5.429, 0.707, 3.05], [4.442, 3.892, 8.441], [0.26, 0.53, 5.429], [7.979, 6.309, 4.628], [1.546, 5.718, 6.501]], "O": [[3.451, 2.299, 7.217], [5.184, 7.334, 7.019], [7.482, 5.297, 6.322], [7.839, 5.898, 10.534], [7.294, 8.088, 3.651], [10.477, 1.406, 7.162], [1.415, 9.88, 4.314], [0.364, 9.191, 8.581], [6.166, 10.797, 9.056], [1.802, 0.256, 6.864], [6.225, 4.736, 8.933], [6.437, 7.911, 1.153], [0.673, 4.212, 3.17], [1.616, 6.592, 4.553], [2.618, 8.167, 7.087], [8.673, 1.603, 9.742], [9.95, 0.551, 1.14], [8.625, 9.616, 8.342], [0.772, 1.283, 9.65], [1.512, 6.205, 8.65], [4.87, 2.267, 9.561], [3.168, 4.736, 5.028], [4.873, 5.757, 1.912], [1.073, 9.662, 0.387], [9.672, 9.363, 3.14], [9.305, 3.239, 1.563], [4.674, 0.747, 1.169], [6.178, 3.971, 0.629], [3.456, 5.457, 7.34], [10.223, 9.446, 5.742], [1.965, 0.952, 1.982], [9.808, 6.511, 3.769], [3.774, 8.341, 1.515], [6.104, 1.788, 7.013], [8.986, 0.743, 5.206], [7.388, 10.722, 3.28], [0.875, 3.959, 6.898], [8.048, 3.692, 4.238], [10.779, 6.908, 6.261], [7.038, 10.46, 0.652], [7.889, 5.506, 2.483], [2.092, 6.206, 0.826], [4.016, 7.364, 4.41], [5.479, 7.709, 9.558], [2.428, 3.413, 9.265], [5.029, 9.59, 3.376], [5.662, 2.787, 4.249], [8.178, 7.862, 6.08], [6.036, 5.769, 4.158], [3.436, 0.147, 9.469], [10.459, 5.92, 0.646], [1.108, 8.206, 2.417], [1.19, 3.243, 0.744], [1.757, 2.127, 4.938], [6.805, 2.104, 2.161], [9.177, 8.574, 0.341], [3.222, 3.185, 2.966], [10.85, 1.223, 3.49], [2.923, 8.413, 9.87], [9.402, 6.76, 8.706], [3.971, 5.441, 9.88], [5.233, 4.026, 6.409], [4.08, 0.793, 4.555], [8.276, 3.067, 7.047], [6.938, 10.26, 6.199], [4.356, 10.119, 7.212], [10.359, 4.042, 9.559]], "Ti": [[4.904, 0.841, 8.051], [6.998, 3.453, 5.843], [1.526, 2.477, 3.087], [9.262, 6.888, 10.516], [2.133, 8.075, 0.828]], "Y": [[2.859, 1.715, 0.066], [2.633, 5.44, 2.965], [3.539, 9.575, 5.153], [10.025, 10.349, 10.022], [8.213, 0.932, 7.466], [8.736, 1.7, 3.173], [6.624, 1.736, 10.837], [5.019, 9.565, 0.006], [8.356, 4.763, 8.395], [6.522, 8.877, 7.766]], "Zr": [[2.285, 9.785, 8.302], [6.373, 4.127, 2.634], [1.367, 4.953, 10.172]]}}, "structure_relaxed_by_dft": {"cubic_cell_side_angstrom": 10.844, "positions_angstrom": {"Hf": [[4.746, 5.925, 5.72], [5.77, 5.867, 10.785], [9.875, 8.245, 7.403], [9.865, 5.004, 2.305], [5.325, 7.599, 2.892], [10.275, 2.449, 10.795], [3.701, 7.065, 8.558], [0.285, 7.986, 4.326], [1.348, 2.232, 7.787], [0.56, 10.345, 2.237], [3.801, 2.716, 5.189], [7.902, 9.18, 1.82], [8.212, 9.652, 4.879], [5.428, 0.711, 3.045], [4.423, 3.883, 8.427], [0.26, 0.528, 5.42], [7.974, 6.286, 4.607], [1.547, 5.706, 6.481]], "O": [[3.442, 2.289, 7.211], [5.17, 7.324, 7.024], [7.446, 5.293, 6.309], [7.826, 5.892, 10.529], [7.289, 8.07, 3.64], [10.453, 1.392, 7.168], [1.412, 9.877, 4.307], [0.355, 9.163, 8.576], [6.162, 10.788, 9.048], [1.791, 0.259, 6.857], [6.199, 4.75, 8.915], [6.424, 7.899, 1.152], [0.679, 4.206, 3.161], [1.625, 6.58, 4.537], [2.596, 8.149, 7.074], [8.663, 1.606, 9.721], [9.924, 0.555, 1.147], [8.608, 9.608, 8.325], [0.772, 1.279, 9.645], [1.509, 6.191, 8.636], [4.864, 2.267, 9.551], [3.176, 4.726, 5.026], [4.864, 5.745, 1.904], [1.066, 9.655, 0.386], [9.656, 9.351, 3.136], [9.281, 3.245, 1.553], [4.666, 0.745, 1.165], [6.179, 3.973, 0.622], [3.453, 5.447, 7.327], [10.212, 9.433, 5.731], [1.963, 0.954, 1.978], [9.808, 6.502, 3.755], [3.769, 8.319, 1.517], [6.08, 1.778, 6.998], [8.976, 0.739, 5.195], [7.379, 10.707, 3.271], [0.872, 3.95, 6.881], [8.039, 3.703, 4.231], [10.765, 6.894, 6.245], [7.028, 10.449, 0.649], [7.887, 5.506, 2.48], [2.093, 6.2, 0.833], [4.021, 7.359, 4.421], [5.458, 7.697, 9.558], [2.432, 3.401, 9.248], [5.035, 9.58, 3.357], [5.659, 2.777, 4.236], [8.17, 7.848, 6.056], [6.027, 5.77, 4.142], [3.431, 0.144, 9.463], [10.456, 5.915, 0.637], [1.111, 8.208, 2.419], [1.19, 3.243, 0.741], [1.763, 2.122, 4.937], [6.796, 2.094, 2.155], [9.164, 8.554, 0.333], [3.231, 3.179, 2.964], [0.0, 1.228, 3.484], [2.911, 8.404, 9.859], [9.361, 6.744, 8.671], [3.952, 5.431, 9.871], [5.221, 4.007, 6.394], [4.08, 0.786, 4.556], [8.263, 3.066, 7.036], [6.92, 10.249, 6.183], [4.351, 10.085, 7.23], [10.343, 4.037, 9.553]], "Ti": [[4.89, 0.839, 8.051], [6.987, 3.446, 5.828], [1.529, 2.471, 3.086], [9.255, 6.875, 10.488], [2.126, 8.066, 0.83]], "Y": [[2.863, 1.713, 0.069], [2.652, 5.431, 2.959], [3.539, 9.556, 5.155], [10.0, 10.342, 10.0], [8.198, 0.929, 7.446], [8.732, 1.692, 3.156], [6.622, 1.736, 10.816], [5.005, 9.56, 0.009], [8.336, 4.743, 8.392], [6.498, 8.868, 7.753]], "Zr": [[2.27, 9.768, 8.296], [6.365, 4.126, 2.624], [1.376, 4.945, 10.17]]}}, "run_times": ["melt and quench on the learned potential PET-MAD-S 1.6 (with VASP's single points, to correct its pressure), 6 runs (100 to 103 atoms): 4,330 to 12,809 s each on 4 vCPUs (AMD EPYC, Intel Xeon).", "r²SCAN+rVV10 relaxation in VASP, 6 runs (100 to 103 atoms): 393 to 1,565 s each on 16 vCPUs (AMD EPYC, Intel Xeon).", "r²SCAN response to a field in VASP, 4 runs (100 to 103 atoms): 869 to 2,163 s each on 16 vCPUs (AMD EPYC, Intel Xeon).", "r²SCAN+rVV10 force constants in VASP, 4 runs (100 to 103 atoms): 525 to 1,603 s each on 16 vCPUs (AMD EPYC, Intel Xeon).", "r²SCAN+rVV10 elastic constants in VASP, 6 runs (100 to 103 atoms): 641 to 1,733 s each on 16 vCPUs (AMD EPYC, Intel Xeon).", "HSE06 levels in VASP, 4 runs (100 to 103 atoms): 214 to 301 s each on 16 vCPUs (AMD EPYC, Intel Xeon).", "r²SCAN optical spectrum in VASP, 4 runs (100 to 103 atoms): 503 to 1,162 s each on 16 vCPUs (AMD EPYC, Intel Xeon)."]}